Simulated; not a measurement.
{"formula": "CoPd5Se", "space_group": "P4/mmm", "property": "magnetocrystalline anisotropy and orbital moments", "method": {"name": "r²SCAN with spin–orbit coupling, in the projected form, by second variation, summed by tetrahedra", "program": "dft", "known_error": "On 20 ferromagnetic metals in our tests, given their measured structures and orders, it had the measured easy direction for 16 and the anisotropy constant within a factor of two for 10, but another order can reverse its sign. r²SCAN has no unique form for spins that can tilt. On 60 random magnets with small cells, in the DFT code but with smearing, older PAW data and coarser k-meshes, the spin–orbit part in its multicollinear form, which we trust less, differed from the projected form's by a median of 21%, and had the other sign for 6. In the projected form, second variation came within 10% of self-consistent runs for 56 of the 58 of those that had both."}, "notes": ["These values belong to the calculated collinear order, which may well not be the real one, and another order would have others.", "The anisotropy is for 0 K, and includes the dipolar energy. We haven't tested the orbital moments against measurements.", "An element's sites are numbered as they come in the structure.", "The remaining notes are on the crystal's structure and ground state.", "r²SCAN can give a metal moments that are too large, or that the real one lacks, and can choose the wrong order."], "caution": "Some of these results are doubtful; see the notes after them.", "values": {"anisotropy_constant_MJ_per_m3": 0.073, "anisotropy_energy_meV_per_magnetic_atom": 0.05, "easy_axis": "c", "direction_is_clear_of_the_k_point_error": true, "orbital_moments_μB": {"spins along c": {"Co": 0.096, "Pd1": 0.011, "Pd2": 0.01}, "spins along a": {"Co": 0.082, "Pd1": 0.012, "Pd2": 0.01}}}, "structure": {"cell": {"a": 3.947, "c": 7.022}, "sites": [["Co", "1a", 0, 0, 0], ["Pd", "1c", 0.5, 0.5, 0], ["Pd", "4i", 0, 0.5, 0.2687], ["Se", "1d", 0.5, 0.5, 0.5]], "relaxed_in": "r²SCAN", "starting_structure": "a calculated one from the Open Quantum Materials Database"}, "ground_state": {"method": "r²SCAN", "program": "dft", "energy_above_hull_meV_per_atom": 15, "magnetic_order": "antiferromagnetic"}, "notes_on_the_results": {"notes": ["In the calculated order, spins are parallel out to 5.58 Å, and opposed in all of the Co–Co pairs at 7.02 Å and in none at 7.89 Å. The real crystal's pattern can be another.", "Spin–orbit coupling is added to the collinear state by second variation. In r²SCAN the spin moments within atomic spheres are Co ±2.47, Pd1 ±0.10, Pd2 ±0.11 μB.", "The easy axis is c. Spins at right angles to it, along a, cost 0.050 meV per magnetic atom more, so K = 0.073 MJ/m³, to within about 0.009 from the k-points and how they are summed.", "In meV per magnetic atom, the energy along a less that along c is made of +0.095 from spin–orbit coupling in second variation with smearing, −0.002 from removing the smearing and −0.043 from the dipolar fields between the atoms (without a sample's shape). Half the change in each element's spin–orbit energy is Co +0.320, Pd −0.225, Se −0.005. That splits what two elements cause together equally between them, and would add up to the first part if second order were exact.", "Orbital moments are means over a site's atoms, projected on orthogonalised (Löwdin) atomic orbitals, in second variation, and positive where parallel to the atom's spin.", "The elements' parts nearly cancel, so second variation may be far off a self-consistent result.", "The dipolar part is summed over the spin density of the run without spin–orbit coupling. It leaves out each atom's field on itself, taking an atom to be all the points that lie nearest to it.", "In its projected form, r²SCAN sees the spin density only along the direction that is being tested, so a tilt of the spins away from that direction has no exchange field.", "The finest k-mesh has 1,600 points. The directions' energies are summed on it by tetrahedra, which have no smearing but converge more slowly with the k-mesh. The density, the spin and orbital moments and the elements' shares have a Gaussian smearing of 0.1 eV. The PAW data and the cutoff, of 561 eV, are the defaults of the DFT code."]}, "run_times": {"this_property": ["r²SCAN single point (14 atoms, 200 k-points, spin-polarised): 24 s on 8 vCPUs (Intel Xeon).", "NumPy and SciPy, dipolar sum over the spin density: 4 s on 8 vCPUs (Intel Xeon).", "r²SCAN single point with force-theorem magnetic anisotropy, continued from the converged state (14 atoms, 200 k-points, 1,600-point k-mesh for the non-self-consistent bands, spin-polarised): 4.7 min on 8 vCPUs (Intel Xeon).", "Together these used 41 vCPU-minutes."]}}